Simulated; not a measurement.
{"step": "a step that breaks Si123–H209 and forms Si98–Si123 and O152–H209, which the search gave in place of Si–H–Si → Si–Si + H on a nearby anion, in a cell of charge +1", "site": "a vacancy of O", "place": "0.1 Å into the amorphous SiO₂ from interface 1, strained Si₀.₅Ge₀.₅(001) under SiO₂", "stack": "SiO₂ on strained Si₀.₅Ge₀.₅(001)", "model": "The clean cell has 208 atoms and is 10.9 × 10.9 Å in the plane. It repeats 18 Å of Si₀.₅Ge₀.₅ and 12 Å of amorphous SiO₂, with no vacuum. In the plane the Si₀.₅Ge₀.₅ has r²SCAN's lattice constant of Si (a = 5.444 Å). The alloy is ordered, but its atoms that bond to the film's anions are all Si, and so are those that bear H. Its band edges are those of a 16-atom cell, which in r²SCAN lay within 0.06 eV (about 10% of the gap) of the mean of six random 64-atom ones. The film is one small, fully bonded network of about 2.2 g/cm³, which stands in for the glass. The channel's atoms with one, two and three bonds to O number 2, 5 and 2 at interface 1, and 2, 5 and 0 at interface 2. The cell has the bonds of a model of SiO₂ on Si(001). That is one of 48 networks that were annealed by switching bonds under a model of springs, with six H atoms on chosen sorts of site. The learned potential PET-MAD relaxed the lowest, and r²SCAN chose among eight for a low energy, a clean gap, a small field in the channel and a usual density. The cell was aged until 47 anneals and pushes with PET-MAD proposed nothing that r²SCAN put 0.01 eV lower. r²SCAN then relaxed its atoms and its period. A real interface has many local structures, and this is only one. The disorder of so small a cell leaves a built-in field of about 0.5 V/nm in the film, in HSE06, which shifts its levels with depth.", "method": "Plane-wave PAW DFT in our DFT code, with waves that fade out about a cutoff of 510 eV and end at 561, the one k-point (¼, ¼, ¼) and 0.01 eV of Gaussian smearing. A model of springs sketched routes for this step, with its possible partners and the sides from which they meet. A learned potential followed those, and proposed 4 routes. The meta-GGA r²SCAN took a single point at each one's top, and relaxed the ends of the lowest 3, with all atoms free in a fixed lattice. It ran a climbing-image nudged elastic band of five inner images on 1 of them. The screened hybrid HSE06 then relaxed that route's ends and band again. The values in the double range-separated hybrid HISS are single points on HSE06's structures. A charge's periodic images are removed by this study's own solution of Komsa and Pasquarello's model for layered dielectrics. A band edge is the bulk's in the same functional, lined up by the potential in its layer. Every functional's start, top and end were solved with a search for lower electronic states. This is one step at one site of one model, and another mechanism can be lower. The energies have no vibrations, tunnelling or temperature.", "known_errors": "Against 10 measured activation energies of H₂'s reaction with dangling bonds and of the H's loss, with zero-point terms, HSE06 was 0.35 eV off on average (16% of their size). That missed our marks, but beat predicting no change between like cases. The others' mean misses were: HISS 0.36 eV (17%), r²SCAN 0.39 eV (18%). At the Si and Ge of a channel, its barriers counted from H₂ in the gas were on average 0.33 eV too low (21%), and its energies to free an H atom 0.48 eV too high (18%). Some of the measured barriers count from H₂ dissolved in the oxide, which could move that first error by 0.1 eV (6%) either way. Those are all in Si, SiGe, SiC or SiO₂, and no other material's, passivant's or step's energy was checked. In 162 cases drawn at random, a wider search from another seed found a top over 0.1 eV lower in r²SCAN for 11, by up to 1.05 eV (65% of its barrier). In 124 cases, VASP's r²SCAN barrier on the same structures differed by 0.01 eV on average (0.9%).", "notes": ["The path was begun for the named step, so a more direct one between these ends can be much lower.", "In HSE06 the step between the relaxed ends differs from its name, as Si98–H209 is parted at both ends.", "In HSE06 H209 starts on Si123 alone, and not midway in a bond.", "In HSE06 the path passes a well of at least 0.71 eV, so it is more than one step, and only one of its tops was climbed.", "In r²SCAN the path passes a well of at least 0.67 eV, so it is more than one step, and only one of its tops was climbed.", "The two paths differ in whether Si98–H209 changes, so some of the functionals' spread may come from that."], "conventions": "The reaction energy is the end's less the start's. Each is this route's own local minimum, with the reactants or the products side by side, and their lowest form can lie well under it. Atoms keep their numbers in the clean stack, but for added ones and the site's own H, which follow those, and z runs across the layers. Each near atom is given in one periodic image, so a bond may cross the cell's edge. An IAO charge is an atom's charge in our DFT code's intrinsic atomic orbitals. This thin cell's gap is wider than the bulk's, so it can hold a carrier on atoms that it would leave in a thick layer.", "bonds_in_HSE06": {"broken": ["Si123–H209"], "formed": ["Si98–Si123", "O152–H209"]}, "barrier_eV": {"HSE06": 1.86, "HISS": 2.09, "r²SCAN": 1.88}, "reverse_barrier_eV": {"HSE06": 1.12, "HISS": 1.24, "r²SCAN": 1.02}, "reaction_energy_eV": {"HSE06": 0.75, "HISS": 0.85, "r²SCAN": 0.86}, "agreement_of_the_functionals": {"spread_of_the_barrier": "0.23 eV, or 12% of HSE06's barrier", "all_give_the_reaction_energy_one_sign": true}, "paths": {"HSE06": {"distance_along_it_angstrom": [0.0, 1.4, 2.57, 4.07, 5.61, 6.86, 8.21], "uncorrected_energy_eV": [0.0, 1.41, 1.09, 0.7, 1.85, 1.07, 0.71], "lengths_angstrom": {"Si98–Si123": [3.41, 2.85, 2.48, 2.47, 2.43, 2.44, 2.45], "Si98–H209": [1.87, 1.57, 1.58, 2.62, 2.74, 3.29, 4.21], "Si123–H209": [1.55, 1.86, 2.72, 3.34, 2.42, 2.23, 2.36], "O152–H209": [2.57, 2.32, 2.83, 2.97, 1.38, 0.98, 0.99]}}, "r²SCAN": {"distance_along_it_angstrom": [0.0, 1.4, 2.37, 3.74, 5.13, 6.4, 7.7], "uncorrected_energy_eV": [0.0, 1.4, 1.02, 0.73, 1.86, 1.16, 0.82], "lengths_angstrom": {"Si98–Si123": [3.38, 2.82, 2.48, 2.47, 2.43, 2.43, 2.45], "Si98–H209": [1.84, 1.57, 1.56, 2.48, 2.77, 3.33, 4.21], "Si123–H209": [1.57, 1.86, 2.58, 3.15, 2.43, 2.23, 2.37], "O152–H209": [2.58, 2.3, 2.73, 2.8, 1.37, 0.98, 1.0]}}}, "hydrogen's_vibrations_in_r²SCAN": {"moving_atoms_with_all_others_held": ["H209"], "harmonic_modes_per_cm": {"start": [769, 824, 1737], "top": ["1176i", 768, 914], "end": [493, 1130, 3005]}, "zero_point_energy_to_add_eV": {"barrier": {"H": -0.102, "D": -0.072}, "reverse_barrier": {"H": -0.183, "D": -0.129}, "reaction_energy": {"H": 0.08, "D": 0.057}}}, "rates": {"about": "Estimates as (kT/h) exp(−barrier/kT), with any zero-point term above, and with no entropy or tunnelling. They are for atoms that already lie as at that end, so the supply of a reactant isn't in them. A barrier under 0.15 eV has none, nor has a path with no top between its ends, or an end that is held or that lies over a dip. The isotope ratio is from the harmonic partition functions of the modes above. An error of 0.1 eV is a factor of 18 at 125 °C, and of 6 at 400 °C.", "forward at 125 °C": {"log10_per_second": {"HSE06": -9.3, "HISS": -12.2, "r²SCAN": -9.6}, "spread_in_decades": 2.9, "rate_over_that_with_D_for_every_moving_H": 2.4}, "forward at 400 °C": {"log10_per_second": {"HSE06": 0.0, "HISS": -1.7, "r²SCAN": -0.2}, "spread_in_decades": 1.7, "rate_over_that_with_D_for_every_moving_H": 1.8}, "reverse at 125 °C": {"log10_per_second": {"HSE06": 1.1, "HISS": -0.5, "r²SCAN": 2.3}, "spread_in_decades": 2.8, "rate_over_that_with_D_for_every_moving_H": 4.9}, "reverse at 400 °C": {"log10_per_second": {"HSE06": 6.1, "HISS": 5.2, "r²SCAN": 6.9}, "spread_in_decades": 1.7, "rate_over_that_with_D_for_every_moving_H": 2.6}}, "electrons_in_HSE06": {"gap of Si₀.₅Ge₀.₅, eV": 0.74, "start": {"iao_charges": {"H209": -0.24, "Si123": 1.69, "Si98": 0.81, "O152": -0.9}, "localised orbitals over the valence edge of Si₀.₅Ge₀.₅": [{"eV": 0.71, "spin": "both", "filling": 0.0, "largest_shares": {"Si98": 0.2, "H209": 0.09, "Si90": 0.06, "Ge95": 0.05}}]}, "top": {"iao_charges": {"H209": 0.23, "Si123": 1.43, "Si98": 0.5, "O152": -0.83}}, "end": {"iao_charges": {"H209": 0.4, "Si123": 1.38, "Si98": 0.52, "O152": -0.74}}}, "ends_in_HSE06": {"start": [{"atom": "H209", "bonds_angstrom": {"Si123": 1.554}}, {"atom": "Si123", "bonds_angstrom": {"H209": 1.554, "O188": 1.583, "O171": 1.602, "O152": 1.609}, "bond_angles_degrees": [102.3, 105.7, 108.6, 112.4, 112.7, 114.2]}, {"atom": "Si98", "bonds_angstrom": {"O208": 1.626, "Ge95": 2.28, "Si90": 2.304}, "bond_angles_degrees": [107.3, 116.0, 126.9]}, {"atom": "O152", "bonds_angstrom": {"Si123": 1.609, "Si125": 1.653}, "bond_angles_degrees": [150.2]}], "end": [{"atom": "H209", "bonds_angstrom": {"O152": 0.989}}, {"atom": "Si123", "bonds_angstrom": {"O188": 1.596, "O171": 1.622, "O152": 1.839, "Si98": 2.449}, "bond_angles_degrees": [97.7, 101.4, 110.9, 113.6, 115.5, 115.5]}, {"atom": "Si98", "bonds_angstrom": {"O208": 1.673, "Ge95": 2.309, "Si90": 2.329, "Si123": 2.449}, "bond_angles_degrees": [99.9, 101.5, 109.8, 113.3, 113.3, 119.5]}, {"atom": "O152", "bonds_angstrom": {"H209": 0.989, "Si125": 1.813, "Si123": 1.839}, "bond_angles_degrees": [109.4, 109.7, 139.6]}]}, "near_atoms_in_HSE06_angstrom": {"start": {"H209": [-1.57, -1.57, 0.48], "O152": [0.73, -1.0, 1.48], "Ge103": [0.17, 1.72, -0.12], "Ge95": [-0.88, 0.25, -1.82], "Si125": [1.23, 0.55, 1.75], "Si123": [-0.45, -2.1, 1.41], "Si98": [-2.65, -0.82, -0.86], "H109": [2.84, -1.48, 0.67], "O191": [2.81, 0.92, 1.57], "O171": [0.0, -3.5, 0.8], "O201": [0.94, 0.83, 3.32], "O208": [-3.71, 0.12, -0.07], "O188": [-1.21, -2.25, 2.8], "Si102": [3.28, -1.89, -0.67], "Si94": [1.59, -2.86, -1.96], "Ge84": [-2.54, 1.33, -3.29], "Si101": [0.53, -4.36, -0.52], "Si137": [0.22, 0.63, 4.77], "Si90": [-3.83, -2.59, -1.74], "Si99": [-4.99, 1.09, -0.54], "Si127": [-2.17, -3.13, 3.76], "O193": [0.16, -0.94, 5.18], "O108": [-4.49, -2.84, -0.21], "O157": [-3.66, -2.58, 3.63], "O173": [2.49, -4.33, 3.06], "O172": [-2.15, -4.67, 3.27], "Si81": [-5.22, -1.44, -3.29]}, "top, those over 0.1 Å from the start": {"H209": [0.0, 0.0, 0.0], "O152": [0.36, -0.74, 1.11], "Ge103": [0.17, 1.86, -0.18], "Ge95": [-0.98, 0.09, -1.79], "Si125": [1.18, 0.67, 1.7], "Si123": [-0.87, -1.95, 1.13], "Si98": [-2.5, -1.04, -0.42], "H109": [2.73, -1.5, 0.68], "O171": [-0.19, -3.35, 0.63], "O201": [0.9, 0.73, 3.28], "O208": [-3.65, 0.05, 0.1], "O188": [-1.33, -2.13, 2.66], "Si90": [-3.76, -2.56, -1.64], "Si99": [-4.9, 0.99, -0.45], "Si127": [-2.19, -3.07, 3.67], "O172": [-2.13, -4.61, 3.17]}, "end, those over 0.1 Å from the start": {"H209": [1.43, -1.54, 1.06], "O152": [0.65, -1.02, 1.37], "Ge103": [0.1, 1.75, -0.22], "Ge95": [-0.97, 0.17, -1.8], "Si125": [1.17, 0.69, 1.69], "Si123": [-0.89, -1.99, 1.13], "Si98": [-2.45, -0.98, -0.46], "O171": [-0.19, -3.37, 0.64], "O201": [0.85, 0.82, 3.26], "O208": [-3.64, 0.06, 0.1], "O188": [-1.42, -2.12, 2.63], "Si90": [-3.73, -2.54, -1.62], "Si99": [-4.89, 1.0, -0.45], "Si127": [-2.23, -3.08, 3.67], "O157": [-3.76, -2.63, 3.66], "O172": [-2.14, -4.61, 3.15], "Si81": [-5.15, -1.45, -3.22]}}, "run_times": ["r²SCAN relaxation in our DFT code (208 atoms): 57 s on 16 vCPUs (AMD EPYC).", "r²SCAN single point with a search for lower states in our DFT code, 4 runs (208 atoms): 107 to 287 s each on 16 vCPUs (AMD EPYC, Intel Xeon).", "sketches of the reaction's routes from a model of springs: 3 s on 2 vCPUs (AMD EPYC).", "searches for saddles and their ends with a learned potential, and not DFT (208 atoms): 32 s on one shared H100.", "r²SCAN single point in our DFT code, 4 runs (208 atoms): 40 to 61 s each on 16 vCPUs (AMD EPYC, Intel Xeon).", "r²SCAN relaxation of a reaction's end in our DFT code, 6 runs (208 atoms): 135 to 283 s each on 16 vCPUs (AMD EPYC, Intel Xeon, Intel Xeon 6975P-C).", "r²SCAN elastic band in our DFT code (208 atoms): 841 s on 16 vCPUs (AMD EPYC).", "HSE06 relaxation in our DFT code (208 atoms): 292 s on 16 vCPUs (AMD EPYC).", "HSE06 single point with a search for lower states in our DFT code (208 atoms): 31 s on one H200.", "HSE06 relaxation of a reaction's end in our DFT code, 2 runs (208 atoms): 313 to 557 s each on 16 vCPUs (AMD EPYC, Intel Xeon).", "HSE06 elastic band in our DFT code (208 atoms): 3,238 s on 32 vCPUs (Intel Xeon).", "HSE06 single point with a search for lower states in our DFT code, 3 runs (208 atoms): 493 to 973 s each on 32 vCPUs (AMD EPYC, Intel Xeon).", "HISS single point with a search for lower states in our DFT code, 3 runs (208 atoms): 490 to 744 s each on 32 vCPUs (AMD EPYC).", "HISS single point with a search for lower states in our DFT code (208 atoms): 64 s on one H100.", "r²SCAN displacements of hydrogen in our DFT code, 3 runs (208 atoms): 120 to 379 s each on 16 vCPUs (AMD EPYC, Intel Xeon)."]}